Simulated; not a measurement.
{"formula": "Pt3CuAl", "space_group": "Cmcm", "property": "plasma frequency and Fermi velocity", "method": {"name": "r²SCAN", "program": "The DFT code and BoltzTraP2 26.3.1", "known_error": "In our tests on 28 metals, its plasma frequencies missed the measured ones by 13% in the median and were mostly too high, most of all in the magnets Fe and FeSn, at 1.7 and 2.6 times the measured."}, "notes": ["BoltzTraP2 interpolated the bands from 1694 irreducible k-points. The sums over the Fermi surface are at 300 K, without spin–orbit coupling. The plasma frequency is Drude's, unscreened. All electrons are taken to have one mean free path λ, which isn't calculated. Correlations that make electrons heavier are left out."], "values": {"plasma_frequency_eV": 5.77, "rms_fermi_velocity_1e5_m_per_s": 6.85, "resistivity_times_mean_free_path_1e-16_ohm_m2": 10.6, "lowest_plasma_frequency_eV": 5.24, "highest_plasma_frequency_eV": 6.12, "resistivity_times_mean_free_path_along_best_axis_1e-16_ohm_m2": 9.67, "resistivity_times_mean_free_path_along_worst_axis_1e-16_ohm_m2": 13.0}, "structure": {"cell": {"a": 3.969, "b": 17.893, "c": 3.961}, "sites": [["Pt", "4c", 0, 0.0573, 0.25], ["Pt", "4c", 0, 0.2498, 0.25], ["Pt", "4c", 0, 0.4414, 0.25], ["Cu", "4c", 0, 0.8478, 0.25], ["Al", "4c", 0, 0.6525, 0.25]], "relaxed_in": "r²SCAN", "starting_structure": "a calculated one from the Alexandria database"}, "ground_state": {"method": "r²SCAN", "program": "dft", "energy_above_hull_meV_per_atom": 12, "magnetic_order": "none"}, "notes_on_the_results": {"notes": ["The plasma frequency is 6.12 eV along a, 5.92 along c and 5.24 along b, with a root mean square of 5.77. On their own k-mesh, these sums have 0.38 states per eV and atom at the Fermi level.", "The resistivity times λ is 9.67 × 10⁻¹⁶ Ω m² along a, 9.77 along c and 13.0 along b, with a harmonic mean of 10.6."]}, "run_times": {"this_property": ["r²SCAN single point with band energies, 8 runs (10 atoms, 360 k-points): from 12 s (bands at 108 k-points) to 21 s (bands at 320 k-points) on 16 vCPUs (AMD EPYC), summing to 2.2 min.", "BoltzTraP2, band interpolation and Boltzmann transport, 4 runs (10 atoms, 6 bands): from 14 s (258 irreducible k-points) to 36 s (1,694 irreducible k-points) on 4 vCPUs (AMD EPYC), summing to 83 s.", "Together these used 41 vCPU-minutes."]}}